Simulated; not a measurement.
{"formula": "Tl2U3O8(IO3)4", "space_group": "P-1", "property": "relaxed structure and formation energy", "method": {"name": "r²SCAN", "program": "dft", "known_error": "On compounds of Pa to Cm in our tests, with or without rVV10, it missed over 50 measured formation enthalpies by 0.07 to 0.08 eV per atom and 147 volumes by 2.2% on average."}, "notes": ["The values with spin–orbit coupling rest on a further run, with no atom moved. All the others leave it out. With Pa to Cm we haven't tested the coupling's effect on the formation energy against measurement, and it can differ much between functionals and between programs.", "The hull is built from a list of measured and predicted phases of these elements, in the same method. Most of those were relaxed by a learned potential and then loosely by DFT, which in a few left the potential's cell as it was.", "In our tests the cohesive energies of Th to Cm missed by up to 1 eV per atom.", "Without spin–orbit coupling, which lowers free atoms of Tl, Pb, Bi and Po, the cohesive energy is too high.", "A label such as U1 counts that element's sites, in the structure's order.", "Our list of phases has no other structure of this formula, so none was compared.", "Uranium has no stable isotope, so this crystal is radioactive.", "Where empty 5f levels set the gap, that in r²SCAN can be far narrower than a hybrid functional's, and we haven't tested it against measurement.", "With spin–orbit coupling a gap in r²SCAN is usually too narrow, so it needn't be nearer the real one than the gap without."], "structure": {"cell": {"a": 7.073, "b": 8.039, "c": 9.109, "alpha": 91.47, "beta": 105.33, "gamma": 91.61}, "sites": [["Tl", "2i", 0.2485, 0.5918, 0.8409], ["U", "1a", 0, 0, 0], ["U", "2i", 0.4482, 0.0784, 0.8049], ["I", "2i", 0.1248, 0.7996, 0.3798], ["I", "2i", 0.293, 0.3495, 0.4366], ["O", "2i", 0.0437, 0.287, 0.4403], ["O", "2i", 0.0517, 0.2097, 0.0769], ["O", "2i", 0.0898, 0.5997, 0.2836], ["O", "2i", 0.1053, 0.1032, 0.7086], ["O", "2i", 0.2291, 0.9078, 0.2383], ["O", "2i", 0.3093, 0.9862, 0.986], ["O", "2i", 0.3489, 0.5224, 0.5741], ["O", "2i", 0.4253, 0.1874, 0.5549], ["O", "2i", 0.4266, 0.8683, 0.7246], ["O", "2i", 0.4647, 0.2917, 0.876]], "relaxed_in": "r²SCAN", "before_relaxation": {"source": "a measured one from the Crystallography Open Database", "space_group": "P-1", "cell": {"a": 7.06, "b": 7.948, "c": 9.018, "alpha": 91.87, "beta": 105.59, "gamma": 91.58}, "sites": [["Tl", "2i", 0.2442, 0.5903, 0.8431], ["U", "1a", 0, 0, 0], ["U", "2i", 0.4475, 0.0761, 0.8034], ["I", "2i", 0.1269, 0.8052, 0.3812], ["I", "2i", 0.2923, 0.3471, 0.4347], ["O", "2i", 0.045, 0.2843, 0.4348], ["O", "2i", 0.0543, 0.2145, 0.0737], ["O", "2i", 0.0908, 0.6047, 0.2814], ["O", "2i", 0.1049, 0.0973, 0.7062], ["O", "2i", 0.2304, 0.9142, 0.2408], ["O", "2i", 0.3088, 0.9814, 0.9855], ["O", "2i", 0.3487, 0.5205, 0.5739], ["O", "2i", 0.4218, 0.1834, 0.5527], ["O", "2i", 0.4272, 0.8633, 0.7229], ["O", "2i", 0.4628, 0.2906, 0.8748]]}}, "values": {"formation_energy_eV_per_atom": -1.623, "energy_above_hull_meV_per_atom": 0, "cohesive_energy_eV_per_atom": 4.46, "band_gap_eV": 2.16, "gap_is_direct": false, "least_direct_gap_eV": 2.17, "density_g_per_cm3": 6.49, "volume_Å3_per_atom": 17.21, "magnetic_order": "none", "formation_energy_with_spin_orbit_eV_per_atom": -1.613, "band_gap_with_spin_orbit_eV": 1.77, "least_direct_gap_with_spin_orbit_eV": 1.79, "dimensions_of_bonding": 3, "is_polar": false, "nearest_neighbours_Å": {"I–O": 1.79, "U–O": 1.8, "Tl–O": 2.75}, "neighbours": {"Tl": "7 O at 2.75 to 3.04 Å [1 more O at 3.38 Å]", "U1": "6 O (2 at 1.80, 2 at 2.23 and 2 at 2.49 Å, the nearest two 180° apart) [2 more O at 3.07 Å]", "U2": "7 O (2 at 1.81 and 5 at 2.26 to 2.43 Å, the nearest two 177° apart) [distorted UO₇ pentagonal bipyramid]", "I1": "4 O (3 at 1.79 to 1.87 and 1 at 2.37 Å) [IO₃ trigonal pyramid]", "I2": "3 O (1 at 1.81 and 2 at 1.83 Å) [IO₃ trigonal pyramid]", "O1": "2 I at 1.83 and 2.37 Å (138° apart) and 1 Tl at 3.04 Å", "O2 and O9": "1 U at 1.80 to 1.81 Å and 1 Tl at 2.88 to 2.93 Å", "O3 and O7": "1 I at 1.79 to 1.81 Å and 1 Tl at 2.75 to 2.77 Å (I–O–Tl 131 to 134°)", "O4 and O8": "1 I at 1.82 to 1.83 Å and 1 U at 2.37 to 2.43 Å", "O5": "1 I at 1.87 Å and 2 U at 2.42 and 2.49 Å", "O6": "3 U (1 at 2.23, 1 at 2.26 and 1 at 2.28 Å)", "O10": "1 U at 1.81 Å and 2 Tl at 2.87 and 2.94 Å"}, "shortest_distances_of_other_pairs_Å": {"U–U": 3.7}, "lowest_mixture_of_other_formulas": [{"formula": "UO2(IO3)2", "space_group": "P2_1/c", "share_of_atoms": 0.632, "formation_energy_eV_per_atom": -1.374, "structure_is_from": "the Materials Project"}, {"formula": "Tl2U2O7", "space_group": "Imma", "share_of_atoms": 0.253, "formation_energy_eV_per_atom": -2.669, "structure_is_by_analogy": true}, {"formula": "TlIO3", "space_group": "R3m", "share_of_atoms": 0.115, "formation_energy_eV_per_atom": -0.559, "structure_is_from": "the Materials Project"}], "energy_above_that_mixture_meV_per_atom": -16}, "measured": ["Measured at an unlisted temperature: a = 7.060 Å, b = 7.948 Å, c = 9.018 Å, α = 91.87°, β = 105.59° and γ = 91.58° (Bean and Albrecht-Schmitt, Journal of Solid State Chemistry 161, 416, 2001; COD 1525617). The relaxed volume is 2.5% larger. In the measured cell, the relaxed fractional coordinates put every atom within 0.06 Å of its measured place.", "Measured: volume 16.78 Å³/atom (diffraction)."], "notes_on_the_results": {"notes": ["DFT reaches this structure both by itself and after a learned potential has taken the relaxation's first steps. No distortion of lower symmetry was looked for, except any that an order of spins or orbitals brings, so the crystal may be unstable against one.", "Through its 7 O, Tl shares an edge with 1 Tl, and corners with 4 U and 4 I. Through its 6 O, U1 shares edges with 2 U, and corners with 2 Tl, 2 U (U–O–U 130°) and 2 I. Through its 7 O, U2 shares edges with 2 U, and corners with 3 Tl, 1 U and 3 I. Through its 4 O, I1 shares corners with 2 Tl, 3 U and 1 I (I–O–I 138°). Through its 3 O, I2 shares corners with 2 Tl, 1 U and 1 I (I–O–I 138°).", "The formation energy is relative to hcp Tl, α-U, solid I₂ and O₂ molecules.", "The relaxed crystal is itself among the listed phases, one from the Materials Project, and the Materials Project or the COD lists a sample in its space group.", "No moments survive from a start with parallel spins.", "The band gap is indirect, from the zone-boundary point k = (−0.5, 0.5, 0.5) to Γ. The least direct gap lies at the zone-boundary point k = (−0.5, 0.5, 0.5). Here k is in the reciprocal axes of the conventional cell."]}, "run_times": {"relaxation_and_ground_state": ["The learned potential PET-OMat, first guess at the structure, which DFT may not use (29 atoms): 13 s on 4 vCPUs (AMD EPYC).", "r²SCAN single point, 2 runs (29 atoms, 24 k-points, spin-polarised): 48 to 51 s each on 16 vCPUs (AMD EPYC).", "r²SCAN single point (29 atoms, 18 k-points): 39 s on 4 vCPUs (AMD EPYC).", "r²SCAN relaxation, 3 runs (29 atoms): from 64 s (18 k-points, 7 steps) to 3.8 min (24 k-points, 17 steps) on 16 vCPUs (AMD EPYC), summing to 6.0 min.", "r²SCAN single point with band energies, 2 runs (29 atoms, 24 k-points): 40 s (bands at 52 k-points) and 52 s (bands at 107 k-points) on 16 vCPUs (AMD EPYC).", "r²SCAN+SOC single point with band energies, 2 runs (29 atoms, 18 k-points): 3.7 min (bands at 14 k-points) and 80 min (with a search for the band edges over many further k-points) on 16 vCPUs (AMD EPYC).", "Together these used 25 vCPU-hours."]}}